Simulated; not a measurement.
{"formula": "KGaZrBr6", "space_group": "P-31c", "property": "effective masses", "method": {"name": "r²SCAN+rVV10 without spin–orbit coupling or phonons, as the bare bands' conductivity masses, averaged over each edge's carriers at 300 K", "program": "The DFT code and BoltzTraP2 26.3.1"}, "notes": ["A carrier's mass is the harmonic mean over directions.", "The distance to the next band is the least at one k-point, among the states within 0.1 eV of the edge.", "Coordinates of k are in the reciprocal axes of the conventional cell.", "The remaining notes are on the crystal's structure and ground state.", "The gap of a halide in r²SCAN+rVV10 is typically 25 to 35% too narrow, by our tests."], "caution": "Some of these results are doubtful; see the notes after them.", "values": {"electron_mass_mₑ": 11, "electron_masses_by_direction_mₑ": {"in the ab plane": 9.6, "along c": 18}, "electron_density_of_states_mass_mₑ": 21, "effective_density_of_conduction_states_at_300_K_per_cm3": 2.3e+21, "conduction_bottom_at": "near k = (0.25, 0, 0)", "distance_to_the_next_conduction_band_eV": 0.0, "hole_mass_mₑ": 8.8, "hole_masses_by_direction_mₑ": {"in the ab plane": 7.0, "along c": 18}, "hole_density_of_states_mass_mₑ": 14, "effective_density_of_valence_states_at_300_K_per_cm3": 1.3e+21, "valence_top_at": "near k = (0.37, −0.19, 0.15)", "distance_to_the_next_valence_band_eV": 0.0}, "structure": {"cell": {"a": 7.466, "c": 12.864}, "sites": [["K", "2b", 0, 0, 0], ["Ga", "2c", "1/3", "2/3", 0.25], ["Zr", "2d", "2/3", "1/3", 0.25], ["Br", "12i", 0.039, 0.3844, 0.632]], "relaxed_in": "r²SCAN+rVV10", "starting_structure": "a calculated one from the Alexandria database"}, "ground_state": {"method": "r²SCAN+rVV10", "program": "dft", "energy_above_hull_meV_per_atom": 56, "magnetic_order": "none"}, "notes_on_the_results": {"notes": ["The conduction band comes within 0.02 eV of its bottom at a point near k = (0.37, −0.19, 0.15) too."], "on_the_method": {"known_error": "We have no test on bands as narrow as its electrons' and holes', whose masses depend strongly on the functional, and whose real carriers often hop as small polarons."}}, "run_times": {"this_property": ["r²SCAN+rVV10 single point with band energies, 4 runs (18 atoms, 18 k-points): from 8 s (bands at 24 k-points) to 57 s (bands at 320 k-points) on 16 vCPUs (Intel Xeon), summing to 2.3 min.", "r²SCAN+rVV10 single point with band energies, 2 runs (18 atoms, 18 k-points): 13 s (bands at 2 k-points) and 14 s (bands at 6 k-points) on 4 vCPUs (Intel Xeon).", "BoltzTraP2, band interpolation and Boltzmann transport (18 atoms, 8 bands, 123 irreducible k-points): 4 s on 4 vCPUs (AMD EPYC).", "Together these used 39 vCPU-minutes."]}}